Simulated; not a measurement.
{"formula": "NbPdAu2", "space_group": "P4/mmm", "property": "Bader charges", "method": {"name": "r²SCAN, with Bader's analysis of the density", "program": "our DFT code", "known_error": "In our tests on over 100 crystals, our DFT code's and VASP's mean charges of an element differed by 0.01 e in the median, and by about 0.3 e at most, in perchlorates, where our DFT code's match a calculation with all the electrons."}, "notes": ["A Bader charge is not an oxidation state: in a salt it's usually smaller, and in an alloy it also counts how the atoms share the space.", "Our own script averages the atoms' charges, and gives any maximum of the density on a bond between two like atoms of a non-metal or metalloid to those atoms.", "Electrons between the atoms, as in an electride, count as an atom's unless the density has a maximum there.", "The values leave out spin–orbit coupling."], "values": {"mean_charges_e": {"Nb": 1.11, "Pd": -0.02, "Au": -0.55}, "mean_basin_volumes_Å3": {"Nb": 14.1, "Pd": 15.6, "Au": 18.6}}, "structure": {"cell": {"a": 2.884, "c": 8.035}, "sites": [["Nb", "1a", 0, 0, 0], ["Pd", "1b", 0, 0, 0.5], ["Au", "2h", 0.5, 0.5, 0.2535]], "relaxed_in": "r²SCAN", "starting_structure": "a calculated one from the Alexandria database"}, "ground_state": {"method": "r²SCAN", "program": "our DFT code", "energy_above_hull_meV_per_atom": 85, "magnetic_order": "none"}, "run_times": {"this_property": ["Our DFT code, r²SCAN single point with Bader charges (4 atoms, 3,072 k-points): 39 s on 4 vCPUs (Intel Xeon)."]}}